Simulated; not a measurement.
{"formula": "CsCuZrBr6", "space_group": "C2", "property": "refractive index and optical absorption", "method": {"name": "r²SCAN+rVV10 by independent particles, moved to HSE06's gap, without excitons, local fields, phonons or spin–orbit coupling", "program": "dft", "known_error": "In our tests on 54 crystals with direct gaps over 1.2 eV, it missed the refractive index measured below the gap by 3% on average, while Abbe numbers were about a quarter too high, and absorption near the edge was often only half the measured."}, "notes": ["The onsets share the error of HSE06's gap. In our tests on nine compounds of Cu with an early transition metal, HSE06 was usually too wide, by 0.3 eV on average, and in two such oxides of Ag it was within 0.25.", "Coordinates of k are in the reciprocal axes of the conventional cell.", "The remaining notes are on the crystal's structure and ground state.", "r²SCAN binds monovalent Cu in halides too weakly against divalent Cu and the metal, by 0.3 to 0.5 eV for each Cu atom in our tests against measurement. So it makes the real CuCl, CuBr and CuI unstable, and halides with less Cu too stable.", "r²SCAN+rVV10 puts Cu's and Ag's filled d levels too high, so such a compound's gap is typically 1 to 2 eV too narrow, and can close."], "structure": {"cell": {"a": 6.34, "b": 12.733, "c": 7.959, "beta": 94.09}, "sites": [["Cs", "2a", 0, 0, 0], ["Cu", "2b", 0, 0.4849, 0.5], ["Zr", "2b", 0, 0.7288, 0.5], ["Br", "4c", 0.2272, 0.589, 0.3443], ["Br", "4c", 0.2353, 0.8719, 0.3517], ["Br", "4c", 0.2388, 0.238, 0.2324]], "relaxed_in": "r²SCAN+rVV10", "starting_structure": "a calculated one from the Alexandria database"}, "values": {"refractive_index_at_long_wavelengths": 1.91, "electronic_permittivity": 3.65, "refractive_index_at_589_nm": 2.01, "refractive_index_at_589_nm_by_polarisation": {"at 6° from c": 1.92, "nearly perpendicular to the bc plane": 2.02, "along b": 2.08}, "birefringence_at_long_wavelengths": 0.09, "birefringence_at_589_nm": 0.156, "abbe_number": 10, "onset_of_direct_absorption_at_1_per_μm_eV": 3.08, "onset_above_band_gap_eV": 0.02, "onset_of_direct_absorption_at_10_per_μm_eV": 3.17, "direct_absorption_at_589_nm_per_μm": 0, "efficiency_of_an_ideal_solar_cell_0.5_μm_thick_by_direct_absorption_percent": 3.7}, "ground_state": {"method": "r²SCAN+rVV10", "program": "dft", "energy_above_hull_meV_per_atom": 71, "magnetic_order": "none"}, "notes_on_the_results": {"notes": ["Every transition is moved up by 1.09 eV, which makes the least direct gap 3.06 eV, as in HSE06. That is also its band gap, to within 0.02 eV.", "The transition across r²SCAN+rVV10's least direct gap, at the zone-boundary point k = (0, 1, 0), is weak: its Kane energy 2|p|²/m is 0.07 eV, as a mean over polarisations. No transition at that point up to 3.0 eV higher has a mean Kane energy of 1 eV.", "Some polarisation reaches 1 per μm at 3.06 eV, and at 3.25 eV all of them do, a spread of 0.20 eV. The first polarisation lies along a and the last nearly perpendicular to the ab plane, 82° apart.", "Up to 10 eV, the mean ε₂, smoothed by 0.1 eV, has peaks of 2.7 at 3.4 eV, 4.6 at 5.2 eV, 2.8 at 7.2 eV and 4.2 at 8.3 eV.", "Sunlight (AM1.5G) offers 1.6 mA/cm² above the band gap of 3.05 eV, of which a film 500 nm thick on a mirror, with no reflection at its front, absorbs 1.5. With only the radiative loss of a perfect absorber with that gap, a film's efficiency would be 3.7%."]}, "run_times": {"this_property": ["HSE06 single point with band energies (9 atoms, 36 k-points, bands at 6 k-points): 24 s on 16 vCPUs (Intel Xeon).", "r²SCAN+rVV10 single point with independent-particle optics (9 atoms, 60 k-points, 30-point k-mesh for the optics, 101 bands, k·p interpolation between the k-points): 96 s on 4 vCPUs (Intel Xeon).", "r²SCAN+rVV10 single point with independent-particle optics (9 atoms, 60 k-points, 1 k-point for the optics, 24 empty bands): 75 s on 4 vCPUs (Intel Xeon).", "Together these used 18 vCPU-minutes."]}}